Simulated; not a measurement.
{"series": "Capture at the levels of Ga_Si–P_Si in α-quartz SiO₂", "what_changes": "the charge", "about": "These values are gathered from the members' own records, and the series may have further members that aren't given here. A pair of members is compared in the methods that have both. The methods disagree on it if two put it in opposite orders, each by more than any stated margin, and it's otherwise too close to tell if one is within that margin. Signs are counted likewise. A percentage is null where the mean size is within the margin. Agreement between methods doesn't show that they're right.", "quantities": [{"quantity": "the level above the valence band, in eV", "methods_and_checks": ["DFT, in supercells of 120 to 224 sites, with the screened hybrid HSE06, r²SCAN with 1/ε∞ of exact exchange (DD-r²SCAN), the middle-range hybrid HISS and plain r²SCAN. Each has its own band edges and its own curves, along the line between the two charges' minima. A small v is a vacancy. HSE06's levels passed their lab check, missing 55 measured ones, mostly in Si, Ge and GaN, by 0.13 eV on average (10% of the gap), while HISS's and r²SCAN's failed it. HSE06's differences within a host missed by 0.14 eV, nearly their own mean size, its only three in oxides were about 0.4 eV too shallow, and no gate oxide or silicon nitride was checked."], "members": [{"member": "(+1/0)", "note": "Its own record has further notes. It's outside the gap in r²SCAN.", "HSE06": 0.49, "DD-r²SCAN": 2.22, "HISS": 1.08, "r²SCAN": -0.03}, {"member": "(0/-1)", "note": "-1 is never the stable charge. Its own record has further notes.", "HSE06": 7.55, "DD-r²SCAN": 9.4, "HISS": 8.45, "r²SCAN": 6.52}, {"member": "(-1/-2)", "note": "-1 is never the stable charge. Its own record has further notes.", "HSE06": 6.0, "DD-r²SCAN": 7.99, "HISS": 6.86, "r²SCAN": 5.19}], "agreement": {"margin": 0.03, "all methods": {"on_each_member's_sign": {"disagree": 0}, "on_each_pair's_order": {"agree": 3, "disagree": 0}}, "DD-r²SCAN against HSE06": {"on_each_member's_sign": {"agree": 3, "disagree": 0}, "on_each_pair's_order": {"agree": 3, "disagree": 0}, "mean_difference": 1.86, "mean_absolute_difference_as_percent_of_the_mean_size": 39.7, "mean_absolute_difference_in_changes_between_members_as_percent_of_their_mean_size": 3.7}, "HISS against HSE06": {"on_each_member's_sign": {"agree": 3, "disagree": 0}, "on_each_pair's_order": {"agree": 3, "disagree": 0}, "mean_difference": 0.783, "mean_absolute_difference_as_percent_of_the_mean_size": 16.7, "mean_absolute_difference_in_changes_between_members_as_percent_of_their_mean_size": 4.4}, "r²SCAN against HSE06": {"on_each_member's_sign": {"disagree": 0}, "on_each_pair's_order": {"agree": 3, "disagree": 0}, "mean_difference": -0.787, "mean_absolute_difference_as_percent_of_the_mean_size": 16.8, "mean_absolute_difference_in_changes_between_members_as_percent_of_their_mean_size": 7.2}}}, {"quantity": "the mean of the two charges' relaxation energies, in eV", "methods_and_checks": ["DFT, in supercells of 120 to 224 sites, with the screened hybrid HSE06, r²SCAN with 1/ε∞ of exact exchange (DD-r²SCAN), the middle-range hybrid HISS and plain r²SCAN. Each has its own band edges and its own curves, along the line between the two charges' minima. A small v is a vacancy. These missed their lab check: 20 in HSE06, mostly in GaN, were too large by 0.17 eV on average (53% of their mean), as an offset and not a factor, though changes within a host were good to 28%."], "members": [{"member": "(+1/0)", "note": "Its own record has further notes. HSE06's and r²SCAN's rest on an extended curve.", "HSE06": 1.19, "DD-r²SCAN": 1.66, "HISS": 1.54, "r²SCAN": 0.52}, {"member": "(0/-1)", "note": "-1 is never the stable charge. Its own record has further notes. HSE06's, DD-r²SCAN's, HISS's and r²SCAN's rest on an extended curve."}, {"member": "(-1/-2)", "note": "-1 is never the stable charge. Its own record has further notes.", "HSE06": 2.84, "DD-r²SCAN": 3.12, "HISS": 3.09, "r²SCAN": 2.65}]}, {"quantity": "the classical barrier to capturing an electron, in eV, where the level is in the gap and the curves give one under 2.5", "methods_and_checks": ["DFT, in supercells of 120 to 224 sites, with the screened hybrid HSE06, r²SCAN with 1/ε∞ of exact exchange (DD-r²SCAN), the middle-range hybrid HISS and plain r²SCAN. Each has its own band edges and its own curves, along the line between the two charges' minima. A small v is a vacancy. These missed their lab check: half of 16 in HSE06 were 0.12 to 2.3 eV where the measured activation energy is under 0.09, so a high one doesn't show that the real capture is slow."], "members": [{"member": "(+1/0)", "note": "Its own record has further notes. HSE06's is over 2.5."}, {"member": "(0/-1)", "note": "-1 is never the stable charge. Its own record has further notes. HSE06's, DD-r²SCAN's, HISS's and r²SCAN's rest on an extended curve."}, {"member": "(-1/-2)", "note": "-1 is never the stable charge. Its own record has further notes.", "DD-r²SCAN": 0.01}]}, {"quantity": "the classical barrier to capturing a hole, in eV, where the level is in the gap and the curves give one under 2.5", "methods_and_checks": ["DFT, in supercells of 120 to 224 sites, with the screened hybrid HSE06, r²SCAN with 1/ε∞ of exact exchange (DD-r²SCAN), the middle-range hybrid HISS and plain r²SCAN. Each has its own band edges and its own curves, along the line between the two charges' minima. A small v is a vacancy. These missed their lab check: half of 16 in HSE06 were 0.12 to 2.3 eV where the measured activation energy is under 0.09, so a high one doesn't show that the real capture is slow."], "members": [{"member": "(+1/0)", "note": "Its own record has further notes. HSE06's, DD-r²SCAN's and HISS's rest on an extended curve.", "HSE06": 0.07, "HISS": 0.03}, {"member": "(0/-1)", "note": "-1 is never the stable charge. Its own record has further notes."}, {"member": "(-1/-2)", "note": "-1 is never the stable charge. Its own record has further notes. HSE06's is over 2.5."}]}]}